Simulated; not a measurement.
{"formula": "NiPd2Sn6", "space_group": "P2_1/c", "property": "Bader charges", "method": {"name": "r²SCAN, with Bader's analysis of the density", "program": "our DFT code", "known_error": "In our tests on over 100 crystals, our DFT code's and VASP's mean charges of an element differed by 0.01 e in the median, and by about 0.3 e at most, in perchlorates, where our DFT code's match a calculation with all the electrons."}, "notes": ["Sites are numbered by element in the order of the structure's list, and are given only where an element's atoms differ by 0.05 e or more.", "A Bader charge is not an oxidation state: in a salt it's usually smaller, and in an alloy it also counts how the atoms share the space.", "Our own script averages the atoms' charges, and gives any maximum of the density on a bond between two like atoms of a non-metal or metalloid to those atoms.", "Electrons between the atoms, as in an electride, count as an atom's unless the density has a maximum there.", "The values leave out spin–orbit coupling.", "The remaining notes are on the crystal's structure and ground state.", "r²SCAN puts grey tin, the reference for Sn, about 0.1 eV per atom too far below white tin, the metal (against the real difference in Mehl et al., arXiv:2010.07168). So a metal's formation energy can be about 0.1 eV too high for each Sn atom, as our fit to measured intermetallics also finds, with a wide scatter. That changes its energy above the hull only where elemental Sn is a competing phase."], "structure": {"cell": {"a": 6.872, "b": 6.597, "c": 10.763, "beta": 128.32}, "sites": [["Ni", "2a", 0, 0, 0], ["Pd", "4e", 0.2299, 0.1707, 0.7411], ["Sn", "4e", 0.0863, 0.1649, 0.4224], ["Sn", "4e", 0.2865, 0.656, 0.4457], ["Sn", "4e", 0.4051, 0.5464, 0.7789]], "relaxed_in": "r²SCAN", "starting_structure": "a calculated one from the Alexandria database"}, "values": {"mean_charges_e": {"Ni": -0.47, "Pd": -0.69, "Sn": 0.31}, "charges_of_unlike_sites_e": {"Sn1": 0.34, "Sn2": 0.28, "Sn3": 0.3}, "mean_basin_volumes_Å3": {"Ni": 14.4, "Pd": 20.4, "Sn": 22.7}}, "ground_state": {"method": "r²SCAN", "program": "our DFT code", "energy_above_hull_meV_per_atom": 88, "magnetic_order": "none"}, "run_times": {"this_property": ["Our DFT code, r²SCAN single point with Bader charges (18 atoms, 224 k-points): 78 s on 16 vCPUs (Intel Xeon)."]}}